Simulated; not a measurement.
{"formula": "KAgF3", "space_group": "Pnma", "property": "refractive index and optical absorption", "method": {"name": "r²SCAN by independent particles, moved to HSE06's gap, without excitons, local fields, phonons or spin–orbit coupling", "program": "dft", "known_error": "We have no test on magnets, and in our tests on 54 other crystals with direct gaps over 1.2 eV, it missed the refractive index measured below the gap by 3% on average."}, "notes": ["The onsets share the error of HSE06's gap. We have no test on such magnets, and in our tests on 44 magnetic insulators of 3d metals HSE06 missed the measured gap by 0.7 eV on average.", "Coordinates of k are in the reciprocal axes of the conventional cell.", "The remaining notes are on the crystal's structure and ground state.", "r²SCAN can choose the wrong magnetic order, or give one to a crystal that really has none."], "caution": "Some of these results are doubtful; see the notes after them.", "structure": {"cell": {"a": 6.212, "b": 8.339, "c": 6.179}, "sites": [["K", "4c", 0.0402, 0.25, 0.4916], ["Ag", "4a", 0, 0, 0], ["F", "4c", 0.4783, 0.25, 0.5699], ["F", "8d", 0.2292, 0.5385, 0.6917]], "relaxed_in": "r²SCAN", "starting_structure": "a calculated one from the Materials Project"}, "values": {"refractive_index_at_long_wavelengths": 2.16, "electronic_permittivity": 4.66, "refractive_index_at_589_nm": 2.77, "refractive_index_at_589_nm_by_polarisation": {"along a": 2.55, "along b": 3.26, "along c": 2.45}, "birefringence_at_long_wavelengths": 0.407, "birefringence_at_589_nm": 0.808, "abbe_number": null, "onset_of_direct_absorption_at_1_per_μm_eV": 2.24, "onset_above_band_gap_eV": 0.21, "onset_of_direct_absorption_at_10_per_μm_eV": 2.59, "direct_absorption_at_589_nm_per_μm": 0.083, "efficiency_of_an_ideal_solar_cell_0.5_μm_thick_by_direct_absorption_percent": 16.4}, "ground_state": {"method": "r²SCAN", "program": "dft", "energy_above_hull_meV_per_atom": 0, "magnetic_order": "antiferromagnetic"}, "notes_on_the_results": {"notes": ["Every transition is moved up by 1.73 eV, which makes the least direct gap 2.04 eV, as in HSE06. The band gap in HSE06 is 2.02 eV, and without phonons nothing is absorbed between the two.", "The transition across r²SCAN's least direct gap, at the zone-boundary point k = (0, 0.5, 0), is forbidden or nearly so: its Kane energy 2|p|²/m is under 0.01 eV. The first transition at that point whose mean Kane energy is 1 eV or more lies 0.63 eV higher.", "Some polarisation reaches 1 per μm at 2.18 eV, and at 2.40 eV all of them do, a spread of 0.22 eV. By axis, it is first reached at 2.40 eV along a, 2.18 eV along b and 2.40 eV along c.", "Up to 9 eV, the mean ε₂, smoothed by 0.1 eV, has peaks of 21 at 2.8 eV, 0.76 at 5.4 eV and 0.77 at 6.7 eV.", "Light of 589 nm lies above the direct gap, so the index there is the real part of a complex one, which we haven't tested and which can change fast with the wavelength. The mean index rises by 1.3327 from 656 to 486 nm, for an Abbe number of 1.3, which doesn't count, since the crystal absorbs at or near those wavelengths.", "Sunlight (AM1.5G) offers 14.0 mA/cm² above the band gap of 2.02 eV, of which a film 500 nm thick on a mirror, with no reflection at its front, absorbs 10.4. With only the radiative loss of a perfect absorber with that gap, a film's efficiency would be 16.4%. That is as uncertain as the absorption near the edge.", "The shift exceeds the gap that it corrects, so the strength of the absorption near the edge is uncertain. Where that absorption is strong, the index is uncertain too, even at long wavelengths. In a magnet one shift for all transitions is crude, and those within an ion's own shell, which colour many such crystals, are missing.", "The remaining notes are on the crystal's structure and ground state.", "Against the structure on which the magnetic orders were first compared, the lowest one's relaxation strains the crystal by up to 2.6% and shifts atoms by up to 0.14 Å.", "Without a U, the gap in r²SCAN of a compound with moments on an open d shell can be several times too narrow."]}, "run_times": {"this_property": ["HSE06 single point with band energies (20 atoms, 24 k-points, bands at 4 k-points, spin-polarised): 50 s on 16 vCPUs (AMD EPYC).", "r²SCAN single point with independent-particle optics (20 atoms, 280 k-points, 140-point k-mesh for the optics, 164 bands, k·p interpolation between the k-points, spin-polarised): 90 s on 16 vCPUs (AMD EPYC).", "r²SCAN single point with independent-particle optics (20 atoms, 280 k-points, 1 k-point for the optics, 24 empty bands, spin-polarised): 61 s on 16 vCPUs (AMD EPYC).", "Together these used 54 vCPU-minutes."]}}